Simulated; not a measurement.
{"formula": "KPaWO6", "space_group": "Imma", "property": "spin–orbit splittings at the band edges", "method": {"name": "r²SCAN with spin–orbit coupling", "program": "dft", "known_error": "In our tests on 11 semiconductors with no atom heavier than tellurium, r²SCAN's split-off energies were typically 5% under the measured ones (in Carrier and Wei, arXiv:cond-mat/0403409), while its gaps are usually too narrow, and its spin splittings have had only one test against measurement (Sakano et al., arXiv:1205.3005)."}, "notes": ["The bands, and so the gap, were made self-consistent with spin–orbit coupling, with no atom moved.", "The crystal has an inversion, which with time reversal keeps every level twofold, so no band's spins are split.", "Coordinates of k are in the reciprocal axes of the conventional cell.", "The remaining notes are on the crystal's structure and ground state.", "Few compounds of Pa have been made, so a missing competing phase is likelier than usual.", "Where empty 5f levels set the gap, that in r²SCAN can be far narrower than a hybrid functional's, and we haven't tested it against measurement.", "With spin–orbit coupling a gap in r²SCAN is usually too narrow, so it needn't be nearer the real one than the gap without."], "caution": "Some of these results are doubtful; see the notes after them.", "values": {"r²SCAN_gap_without_the_coupling_eV": 2.46, "r²SCAN_gap_with_the_coupling_eV": 2.26, "valence_top_at": "zone-boundary point k = (0, 0, 1)", "conduction_bottom_at": "zone-boundary point k = (0, 0, 1)", "valence_spin_splitting_meV": 0, "valence_spin_splitting_coefficient_α_eV_Å": 0, "conduction_spin_splitting_meV": 0, "conduction_spin_splitting_coefficient_α_eV_Å": 0}, "structure": {"cell": {"a": 7.414, "b": 7.819, "c": 10.942}, "sites": [["K", "4e", 0, 0.25, 0.653], ["Pa", "4a", 0, 0, 0], ["W", "4c", 0.25, 0.25, 0.25], ["O", "4e", 0, 0.25, 0.2929], ["O", "4e", 0, 0.25, 0.9179], ["O", "16j", 0.2059, 0.076, 0.1315]], "relaxed_in": "r²SCAN", "starting_structure": "a calculated one from the Alexandria database"}, "ground_state": {"method": "r²SCAN", "program": "dft", "energy_above_hull_meV_per_atom": 92, "magnetic_order": "none"}, "notes_on_the_results": {"notes": ["Without the coupling, the valence edge at the zone-boundary point k = (0, 0, 1) has three levels within 246 meV. With it, the second pair of levels there lies 169 meV lower than the first, and the third 454 meV lower. The closest fit to one threefold level has a split-off energy of 328 meV. That doesn't count as a value, since without the coupling another level lies 455 meV lower, and the coupling here may be strong enough to mingle the two.", "Without the coupling, the conduction edge isn't a threefold level that lies clear of the other bands, so it gets no split-off energy."]}, "run_times": {"this_property": ["r²SCAN+SOC single point with band energies (18 atoms, 3×3×3 k-mesh, with a search for the band edges over many further k-points): 16 s on 16 vCPUs (Intel Xeon)."]}}